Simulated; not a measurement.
{"formula": "C12H16N2O3", "space_group": "P-1", "property": "Bader charges", "method": {"name": "r²SCAN+rVV10, with Bader's analysis of the density", "program": "our DFT code", "known_error": "In our tests on over 100 crystals, our DFT code's and VASP's mean charges of an element differed by 0.01 e in the median, and by about 0.3 e at most, in perchlorates, where our DFT code's match a calculation with all the electrons."}, "notes": ["Sites are numbered by element in the order of the structure's list, and are given only where an element's atoms differ by 0.05 e or more.", "A Bader charge is not an oxidation state: in a salt it's usually smaller, and in an alloy it also counts how the atoms share the space.", "Our own script averages the atoms' charges, and gives any maximum of the density on a bond between two like atoms of a non-metal or metalloid to those atoms.", "The remaining notes are on the crystal's structure and ground state.", "In a crystal of molecules, the gap in r²SCAN+rVV10 was typically 35 to 45% narrower than by G₀W₀ in our tests."], "structure": {"cell": {"a": 5.313, "b": 9.502, "c": 12.146, "alpha": 72.63, "beta": 79.25, "gamma": 76.16}, "sites": [["C", "2i", -0.0094, 0.2006, 0.0577], ["C", "2i", 0.0395, 0.2029, 0.941], ["C", "2i", 0.0495, 0.2771, 0.2284], ["C", "2i", 0.1228, 0.4039, 0.3649], ["C", "2i", 0.1079, 0.8033, 0.3323], ["C", "2i", 0.1224, 0.2784, 0.1018], ["C", "2i", 0.2198, 0.2838, 0.8667], ["C", "2i", 0.2528, 0.8808, 0.3866], ["C", "2i", 0.3042, 0.3578, 0.0277], ["C", "2i", 0.2906, 0.0334, 0.3082], ["C", "2i", 0.3526, 0.3607, 0.9105], ["C", "2i", 0.4548, 0.1072, 0.3542], ["H", "2i", 0.0656, 0.8578, 0.0916], ["H", "2i", 0.0625, 0.1191, 0.7039], ["H", "2i", 0.1529, 0.8605, 0.8848], ["H", "2i", 0.1462, 0.6569, 0.7588], ["H", "2i", 0.0413, 0.7074, 0.3959], ["H", "2i", 0.1478, 0.895, 0.4705], ["H", "2i", 0.2338, 0.7629, 0.2616], ["H", "2i", 0.242, 0.4679, 0.4886], ["H", "2i", 0.2546, 0.2887, 0.7749], ["H", "2i", 0.4081, 0.4168, 0.0623], ["H", "2i", 0.3434, 0.9524, 0.6434], ["H", "2i", 0.3801, 0.0238, 0.2206], ["H", "2i", 0.3676, 0.1202, 0.4407], ["H", "2i", 0.445, 0.8111, 0.4044], ["H", "2i", 0.4959, 0.4226, 0.8534], ["H", "2i", 0.4967, 0.394, 0.3941], ["O", "2i", 0.0367, 0.1288, 0.3001], ["O", "2i", 0.1157, 0.5536, 0.6114], ["O", "2i", 0.4726, 0.2542, 0.2763], ["N", "2i", 0.2185, 0.3432, 0.27], ["N", "2i", 0.3039, 0.4164, 0.4228]], "relaxed_in": "r²SCAN+rVV10", "starting_structure": "a measured one from the Crystallography Open Database"}, "values": {"mean_charges_e": {"C": 0.29, "H": 0.1, "O": -1.03, "N": -1.0}, "charges_of_unlike_sites_e": {"C1": -0.04, "C2": -0.04, "C3": 0.85, "C4": 1.96, "C5": -0.01, "C6": -0.03, "C7": -0.04, "C8": 0.03, "C9": -0.02, "C10": 0.48, "C11": -0.04, "C12": 0.41, "H1": 0.05, "H2": 0.0, "H3": 0.06, "H4": 0.12, "H5": 0.02, "H6": 0.02, "H7": 0.01, "H8": 0.51, "H9": 0.05, "H10": 0.06, "H11": 0.09, "H12": 0.03, "H13": 0.03, "H14": 0.01, "H15": 0.04, "H16": 0.49, "O1": -1.1, "O2": -1.27, "O3": -0.73, "N1": -0.68, "N2": -1.33}, "mean_basin_volumes_Å3": {"C": 9.2, "H": 6.0, "O": 13.8, "N": 13.3}}, "ground_state": {"method": "r²SCAN+rVV10", "program": "our DFT code", "energy_above_hull_meV_per_atom": 212, "magnetic_order": "none"}, "notes_on_the_results": {"notes": ["The basins leave out 2% of the cell, where the density is under 0.001 electrons per bohr³.", "The remaining notes are on the crystal's structure and ground state.", "Its volume ends 8% smaller than in the measured structure from which it began. The calculation leaves out thermal and zero-point expansion."]}, "run_times": {"this_property": ["Our DFT code, r²SCAN+rVV10 single point with Bader charges (66 atoms, 80 k-points): 35 s on 16 vCPUs (Intel Xeon)."]}}